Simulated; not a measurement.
{"property": "core-level binding energies and their shifts (XPS)", "surface": "bare W(110)", "species": "What this step leaves on the surface.", "step": "Further dissociation, on bare W(110): first SiMe₃(NMe₂) dissociates at its bond to NMe₂; and in this step the fragment gives Me to the face", "equation": "SiMe₃* → SiMe₂* + Me*", "notation": "A star marks what is bound to the surface. Me is methyl and NMe₂ is dimethylamido.", "molecules": ["SiMe₃(NMe₂), (dimethylamino)trimethylsilane (DMATMS)"], "structure_from": "r²SCAN+rVV10 in our DFT code relaxed it, after a search with a learned potential. In that functional the step's energy is -0.42 eV, where a negative one is downhill. That doesn't show that the step occurs, and the product may have lower forms.", "series": ["Core levels after a step on several surfaces: first SiMe₃(NMe₂) dissociates at its bond to NMe₂; and in this step the fragment gives Me to the face, changing the surface"], "slab": "The slab was cut from the bulk crystal, with 4 atomic layers. The lowest 2 are held at the bulk's places. Here its cell has 64 W, Si, 5 C, 15 H and N in all, on 1.13 nm², which makes 0.88 of the added species per nm².", "definition": "A binding energy is the energy that takes one electron out of that atom's core shell, with the other electrons relaxed and the nuclei held, as in the main line of an X-ray photoelectron spectrum (XPS). It counts from the Fermi level. For a shift from a gas, the clean face's work function is added. A shift is this line less the other, so that a positive one is a higher binding energy. Its initial-state part is the change in the depth of the shell's Kohn–Sham level without a hole, and its final-state part is the rest, which is negative where the hole is better screened. Satellites, multiplets and vibrations are left out.", "method": "Plane-wave PAW DFT in VASP 6.6.1, in r²SCAN, RPBE and PBEsol, all on that one structure, with a cutoff of 450 eV, real-space projectors, Gaussian smearing of 0.15 eV, a Γ-centred 3×3 mesh, and the Coulomb kernel cut off across the vacuum. The PAW files are W_sv_GW, Si_GW, C, H and N_GW. Each energy is the difference of two self-consistent total energies, with and without the hole (ΔSCF). The hole is spherical and has no spin, and the rest of the core is frozen. The runs have no spin. The electron goes to the Fermi level. Our own classical correction, for a charge and its mirror image with the calculated dipole, takes out the repulsion of the hole's periodic images. Charges are Bader's, from critic2, and count the hole's own. They're only a rough guide to a shift, since a hole makes its atom's basin swell, and the border between two atoms of one element moves easily. So a species' gain of Bader electrons overstates what the hole draws from the slab, most of all where its atom is bonded to the surface. A bond here is a distance within about 0.4 Å of the sum of two covalent radii. For H that is 0.3 Å, so a line's fragment may be named without an H that bridges to the surface.", "scale": "The calculation gives only differences, so each functional is made to match one measured line of each element, which no shift depends on: Si 2p3/2 at 107.1 eV in SiH4 gas (our estimate from the 107.3 eV that Ozaki et al., 2016 give for Si 2p, which we take for the doublet's centre); N 1s at 405.52 eV in NH3 gas (as given by Jana and Herbert, 2023); C 1s at 290.84 eV in CH4 gas (as given by Wang and Chong, 2025); W 4f7/2 at 31.4 eV from the Fermi level in tungsten (as given by the X-Ray Data Booklet).", "known_errors": "Our lab check was on faces of metals, clean and with atoms or small molecules. r²SCAN missed 19 measured shifts of the substrate's own top atoms by 0.07 eV on average, or 20% of their mean size (RPBE by 0.06 eV and PBEsol by 0.06 eV), and by 0.1 at most, and had the right sign in 15 of the 15 of 0.2 eV or more. It missed 34 binding energies by 0.20 eV on average, or 0.05% (RPBE by 0.26 eV and PBEsol by 0.27 eV), and by 0.7 at most. In a change of those from one species or surface to another it missed by 0.29 eV, or 23% of the changes' mean size. That met our own marks. It had no case like this one, with such a species on this sort of substrate, so these values' errors may be larger. On the molecules by which we chose the PAW files, r²SCAN's shifts differed on average from those of all-electron PySCF, whose whole core relaxes, by 0.18 eV for Si (7%; 6 molecules; 0.11 eV in the final-state part alone), 0.04 eV for N (1%; 8 molecules; 0.02 eV in the final-state part alone), 0.05 eV for C (1%; 10 molecules; 0.03 eV in the final-state part alone) and 0.07 eV for W (1%; 4 molecules; 0.03 eV in the final-state part alone). In tests on Al, Cu or Ru, a line moved by 0.02 eV on average and 0.07 at most with the holes twice as far apart, at the same coverage (6 holes, in PBEsol); by 0.01 eV on average and 0.02 at most with a finer k-mesh (6 holes, in PBEsol); by 0.04 eV on average and 0.14 at most with a cutoff of 600 eV and exact projectors (6 holes, in r²SCAN). At the top of a tall species the holes' distance moved one by 0.11 eV. No thicker slab of a metal was tested. No shift of a surface species from a free molecule was checked against measurements, and such a one also has the error of the face's vacuum level. The lines are for this coverage, and include the field of the species in the other cells. In three PBEsol tests outside metals, a quarter of the coverage moved a line by 0.14 to 0.37 eV, or 14 to 27% of the species' change to the vacuum level. A line also depends on its structure: bonds 0.02 Å shorter moved one molecule's Hf 4f by 0.22 eV.", "not_calculated": "The lines of 1 further sort of atom in or beside the species.", "substrate": {"about": "Its own lines are of a hole in a supercell of 64 atoms of the bulk crystal, at the slab's calculated lattice. The scales' crystals have lattices of their own, so even a pure metal's line can differ a little from the one that sets its scale.", "binding_energy_eV": {"W 4f7/2": {"r²SCAN": 31.39, "RPBE": 31.39, "PBEsol": 31.39}}, "clean_face's_work_function_eV": {"r²SCAN": 4.92, "RPBE": 4.68, "PBEsol": 4.92}, "work_function_with_the_species_in_r²SCAN_eV": 3.66}, "lines": [{"line": "Si 2p3/2", "atom": "Si1", "which_is": "Si in C2H6Si, bonded to 2 C, and to 3 W of the surface", "atoms_like_it_with_itself": 1, "bond_lengths_ang": {"C": [1.89, 1.93], "surface W": [2.51, 2.65, 2.69]}, "height_over_the_clean_face's_outermost_heavy_atom_ang": 2.0, "binding_energy_eV": {"r²SCAN": 99.33, "RPBE": 99.4, "PBEsol": 99.5}, "shifts": [{"from": "free SiMe3(NMe2)'s Si bonded to N and 3 C", "eV": {"r²SCAN": -1.61, "RPBE": -1.7, "PBEsol": -1.44}, "initial-state_part_in_r²SCAN_eV": 1.65, "final-state_part_in_r²SCAN_eV": -3.26}], "in_r²SCAN": {"bader_charge_without_and_with_the_hole_e": [1.04, 0.24], "species'_gain_of_bader_electrons_with_the_hole": 1.2, "correction_for_the_hole's_images_already_included_eV": 0.0}}, {"line": "N 1s", "atom": "N2", "which_is": "N in C2H6N, bonded to 2 C, and to 2 W of the surface", "atoms_like_it_with_itself": 1, "bond_lengths_ang": {"C": [1.47, 1.47], "surface W": [2.21, 2.21]}, "height_over_the_clean_face's_outermost_heavy_atom_ang": 1.8, "binding_energy_eV": {"r²SCAN": 398.6, "RPBE": 398.68, "PBEsol": 398.82}, "shifts": [{"from": "free SiMe3(NMe2)'s N bonded to 2 C and Si", "eV": {"r²SCAN": -0.21, "RPBE": -0.33, "PBEsol": -0.15}, "initial-state_part_in_r²SCAN_eV": 2.7, "final-state_part_in_r²SCAN_eV": -2.91}], "in_r²SCAN": {"bader_charge_without_and_with_the_hole_e": [-1.23, -1.21], "species'_gain_of_bader_electrons_with_the_hole": 0.58, "correction_for_the_hole's_images_already_included_eV": -0.01}}, {"line": "C 1s", "atom": "C3", "which_is": "C in CH3, bonded to 3 H, and to 3 W of the surface", "atoms_like_it_with_itself": 1, "bond_lengths_ang": {"H": [1.11, 1.12, 1.13], "surface W": [2.25, 2.44, 2.46]}, "height_over_the_clean_face's_outermost_heavy_atom_ang": 1.7, "binding_energy_eV": {"r²SCAN": 284.54, "RPBE": 284.58, "PBEsol": 284.64}, "shifts": [{"from": "free SiMe3(NMe2)'s C bonded to 3 H and Si", "eV": {"r²SCAN": -0.22, "RPBE": -0.39, "PBEsol": -0.19}, "initial-state_part_in_r²SCAN_eV": 2.97, "final-state_part_in_r²SCAN_eV": -3.19}], "in_r²SCAN": {"bader_charge_without_and_with_the_hole_e": [-0.61, -1.3], "species'_gain_of_bader_electrons_with_the_hole": 0.66, "correction_for_the_hole's_images_already_included_eV": 0.0}}, {"line": "C 1s", "atom": "C4", "which_is": "C in C2H6Si, bonded to 3 H and Si, and to W of the surface", "atoms_like_it_with_itself": 1, "bond_lengths_ang": {"H": [1.09, 1.09, 1.11], "Si": [1.93], "surface W": [2.69]}, "height_over_the_clean_face's_outermost_heavy_atom_ang": 2.7, "binding_energy_eV": {"r²SCAN": 283.96, "RPBE": 283.99, "PBEsol": 284.04}, "shifts": [{"from": "free SiMe3(NMe2)'s C bonded to 3 H and Si", "eV": {"r²SCAN": -0.8, "RPBE": -0.98, "PBEsol": -0.78}, "initial-state_part_in_r²SCAN_eV": 2.07, "final-state_part_in_r²SCAN_eV": -2.87}], "in_r²SCAN": {"bader_charge_without_and_with_the_hole_e": [-0.76, -1.4], "species'_gain_of_bader_electrons_with_the_hole": 0.71, "correction_for_the_hole's_images_already_included_eV": -0.02}}, {"line": "C 1s", "atom": "C5", "which_is": "C in C2H6N, bonded to 3 H and N", "atoms_like_it_with_itself": 2, "bond_lengths_ang": {"H": [1.1, 1.1, 1.1], "N": [1.47]}, "height_over_the_clean_face's_outermost_heavy_atom_ang": 2.7, "binding_energy_eV": {"r²SCAN": 285.35, "RPBE": 285.32, "PBEsol": 285.3}, "shifts": [{"from": "free SiMe3(NMe2)'s C bonded to 3 H and N", "eV": {"r²SCAN": -0.89, "RPBE": -1.08, "PBEsol": -0.93}, "initial-state_part_in_r²SCAN_eV": 1.82, "final-state_part_in_r²SCAN_eV": -2.71}], "in_r²SCAN": {"bader_charge_without_and_with_the_hole_e": [0.32, -0.77], "species'_gain_of_bader_electrons_with_the_hole": 0.55, "correction_for_the_hole's_images_already_included_eV": -0.02}}, {"line": "C 1s", "atom": "C6", "which_is": "C in C2H6Si, bonded to 3 H and Si", "atoms_like_it_with_itself": 1, "bond_lengths_ang": {"H": [1.09, 1.09, 1.09], "Si": [1.89]}, "height_over_the_clean_face's_outermost_heavy_atom_ang": 3.6, "binding_energy_eV": {"r²SCAN": 283.89, "RPBE": 283.96, "PBEsol": 283.97}, "shifts": [{"from": "free SiMe3(NMe2)'s C bonded to 3 H and Si", "eV": {"r²SCAN": -0.87, "RPBE": -1.01, "PBEsol": -0.85}, "initial-state_part_in_r²SCAN_eV": 1.47, "final-state_part_in_r²SCAN_eV": -2.34}], "in_r²SCAN": {"bader_charge_without_and_with_the_hole_e": [-0.74, -1.35], "species'_gain_of_bader_electrons_with_the_hole": 0.74, "correction_for_the_hole's_images_already_included_eV": -0.07}}, {"line": "W 4f7/2", "atom": "W7", "which_is": "surface W bonded to H and 10 W, and to C of the species", "atoms_like_it_with_itself": 2, "bond_lengths_ang": {"H": [2.19], "W": "2.68 to 3.19", "species C": [2.44]}, "height_over_the_clean_face's_outermost_heavy_atom_ang": 0.0, "binding_energy_eV": {"r²SCAN": 31.25, "RPBE": 31.25, "PBEsol": 31.26}, "shifts": [{"from": "the substrate's own line", "eV": {"r²SCAN": -0.14, "RPBE": -0.14, "PBEsol": -0.13}, "initial-state_part_in_r²SCAN_eV": 0.02, "final-state_part_in_r²SCAN_eV": -0.16}], "in_r²SCAN": {"bader_charge_without_and_with_the_hole_e": [0.11, -0.46], "range_of_the_like_atoms'_initial-state_shifts_from_this_one_eV": [0.0, 0.15], "correction_for_the_hole's_images_already_included_eV": 0.0}}, {"line": "W 4f7/2", "atom": "W8", "which_is": "surface W bonded to 10 W, and to Si and C of the species", "atoms_like_it_with_itself": 1, "bond_lengths_ang": {"W": "2.68 to 3.26", "species Si": [2.65], "species C": [2.69]}, "height_over_the_clean_face's_outermost_heavy_atom_ang": 0.1, "binding_energy_eV": {"r²SCAN": 31.25, "RPBE": 31.26, "PBEsol": 31.26}, "shifts": [{"from": "the substrate's own line", "eV": {"r²SCAN": -0.14, "RPBE": -0.14, "PBEsol": -0.13}, "initial-state_part_in_r²SCAN_eV": 0.02, "final-state_part_in_r²SCAN_eV": -0.16}], "in_r²SCAN": {"bader_charge_without_and_with_the_hole_e": [0.11, -0.48], "correction_for_the_hole's_images_already_included_eV": 0.0}}, {"line": "W 4f7/2", "atom": "W9", "which_is": "surface W bonded to 10 W, and to N of the species", "atoms_like_it_with_itself": 2, "bond_lengths_ang": {"W": "2.68 to 3.25", "species N": [2.21]}, "height_over_the_clean_face's_outermost_heavy_atom_ang": 0.1, "binding_energy_eV": {"r²SCAN": 31.19, "RPBE": 31.2, "PBEsol": 31.2}, "shifts": [{"from": "the substrate's own line", "eV": {"r²SCAN": -0.2, "RPBE": -0.19, "PBEsol": -0.19}, "initial-state_part_in_r²SCAN_eV": -0.07, "final-state_part_in_r²SCAN_eV": -0.13}], "in_r²SCAN": {"bader_charge_without_and_with_the_hole_e": [0.28, -0.29], "correction_for_the_hole's_images_already_included_eV": 0.0}}, {"line": "W 4f7/2", "atom": "W10", "which_is": "surface W bonded to 10 W, and to C of the species", "atoms_like_it_with_itself": 1, "bond_lengths_ang": {"W": "2.67 to 3.20", "species C": [2.25]}, "height_over_the_clean_face's_outermost_heavy_atom_ang": 0.0, "binding_energy_eV": {"r²SCAN": 31.19, "RPBE": 31.19, "PBEsol": 31.2}, "shifts": [{"from": "the substrate's own line", "eV": {"r²SCAN": -0.2, "RPBE": -0.2, "PBEsol": -0.19}, "initial-state_part_in_r²SCAN_eV": -0.1, "final-state_part_in_r²SCAN_eV": -0.1}], "in_r²SCAN": {"bader_charge_without_and_with_the_hole_e": [0.2, -0.39], "correction_for_the_hole's_images_already_included_eV": 0.0}}], "agreement_of_the_functionals": {"shifts_whose_sign_they_agree_on": 10, "shifts_whose_sign_they_disagree_on": 0, "their_mean_span": "0.12 eV, or 24% of the shifts' mean size"}, "clean_face's_top_atoms'_binding_energies_in_r²SCAN_eV": ["W bonded to 10 W, 0.0 Å deep: 31.16", "W bonded to 14 W, 2.2 Å deep: 31.40"], "structure": {"about": "In Å, with z along the outward normal. The atoms with lines are numbered, and the rest of the species and the slab's nearest atoms follow.", "cell_ang": [[10.951, 0.0, 0.0], [-3.65, 10.325, 0.0], [0.0, 0.0, 21.0]], "atoms": ["Si1 0.00 0.00 0.00", "N2 4.78 1.62 -0.18", "C3 -1.80 3.43 -0.28", "C4 0.71 1.63 0.75", "C5 4.76 0.45 0.72", "C6 -0.28 -0.96 1.61", "W7 -0.24 4.21 -1.98", "W8 0.78 1.64 -1.94", "W9 3.46 1.67 -1.94", "W10 -2.99 4.23 -2.00", "H -0.04 2.06 1.42", "H 1.57 1.31 1.33", "H 1.08 2.48 0.14", "H -0.82 3.84 0.09", "H -1.85 2.39 0.15", "H -2.56 4.00 0.29", "H -0.91 -0.38 2.29", "H 0.68 -1.14 2.09", "H -0.76 -1.92 1.40", "C 4.82 2.79 0.72", "H 5.68 0.38 1.31", "H 4.68 -0.50 0.17", "H 3.90 0.51 1.40", "H 4.87 3.75 0.18", "H 5.70 2.74 1.38", "H 3.91 2.84 1.34", "W 6.14 1.59 -1.92", "W -2.08 1.61 -1.90", "W 4.31 -0.98 -2.03", "W 5.24 4.25 -2.03", "W -1.20 -0.95 -1.99", "W -3.87 2.91 -4.16", "W -2.06 5.50 -4.16", "W -1.15 2.91 -4.15", "W 1.59 2.92 -4.16", "W 1.56 -0.97 -1.96", "W 4.33 2.92 -4.16", "W 0.67 5.51 -4.17", "W -3.87 6.80 -2.01", "W 2.49 4.23 -2.03", "W -0.25 0.35 -4.15", "W -1.18 6.81 -2.01", "W 2.48 0.34 -4.17", "W -4.81 5.50 -4.17", "W 5.23 0.35 -4.16", "W 1.58 6.78 -2.01", "W -3.90 -0.95 -2.02"]}, "run_times": ["the ground state of a slab in VASP, in PBEsol and then RPBE and then r²SCAN (86 atoms): 12,635 s on 16 vCPUs (AMD EPYC).", "a core hole of a slab in VASP, in PBEsol and then RPBE and then r²SCAN, 10 runs (86 atoms): 4,586 to 12,977 s each on 16 vCPUs (AMD EPYC)."]}